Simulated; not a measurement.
{"formula": "BaCuRuF7", "space_group": "Cc", "property": "refractive index and optical absorption", "method": {"name": "r²SCAN by independent particles, moved to HSE06's gap, without excitons, local fields, phonons or spin–orbit coupling", "program": "dft", "known_error": "We have no test on magnets, and in our tests on 54 other crystals with direct gaps over 1.2 eV, it missed the refractive index measured below the gap by 3% on average."}, "notes": ["The onsets share the error of HSE06's gap. In our tests on 44 magnetic insulators of 3d metals, HSE06 missed the measured gap, mostly an edge of absorption, by 0.7 eV on average, and was usually too wide.", "The remaining notes are on the crystal's structure and ground state.", "r²SCAN can choose the wrong magnetic order, or give one to a crystal that really has none."], "caution": "Some of these results are doubtful; see the notes after them.", "values": {"refractive_index_at_long_wavelengths": 1.75, "electronic_permittivity": 3.05, "refractive_index_at_589_nm": 1.87, "refractive_index_at_589_nm_by_polarisation": {"at 6° from c": 1.77, "along b": 1.8, "nearly perpendicular to the bc plane": 2.04}, "birefringence_at_long_wavelengths": 0.123, "birefringence_at_589_nm": 0.262, "abbe_number": null, "onset_of_direct_absorption_at_1_per_μm_eV": 2.65, "onset_above_band_gap_eV": 0.01, "onset_of_direct_absorption_at_10_per_μm_eV": 2.73, "direct_absorption_at_589_nm_per_μm": 0, "efficiency_of_an_ideal_solar_cell_0.5_μm_thick_by_direct_absorption_percent": 9.0}, "structure": {"cell": {"a": 10.822, "b": 10.066, "c": 5.642, "beta": 119.44}, "sites": [["Ba", "4a", 0, 0.1818, 0], ["Cu", "4a", 0.1906, 0.404, 0.6244], ["Ru", "4a", 0.3185, 0.1151, 0.8638], ["F", "4a", 0.0132, 0.3105, 0.5169], ["F", "4a", 0.1248, 0.4253, 0.2386], ["F", "4a", 0.1286, 0.0493, 0.7466], ["F", "4a", 0.2608, 0.2852, 0.9731], ["F", "4a", 0.265, 0.1936, 0.5095], ["F", "4a", 0.3749, 0.457, 0.7252], ["F", "4a", 0.3749, 0.0554, 0.2415]], "relaxed_in": "r²SCAN", "starting_structure": "a calculated one from the Open Quantum Materials Database"}, "ground_state": {"method": "r²SCAN", "program": "dft", "energy_above_hull_meV_per_atom": 39, "magnetic_order": "ferromagnetic"}, "notes_on_the_results": {"notes": ["Every transition is moved up by 2.00 eV, which makes the least direct gap 2.65 eV, as in HSE06. That is also its band gap.", "The transition across r²SCAN's least direct gap, at Γ, is weak: its Kane energy 2|p|²/m is 0.01 eV, as a mean over polarisations. No transition at that point up to 3.0 eV higher has a mean Kane energy of 1 eV. But absorption is strong just above that gap, so the transition across the least direct gap doesn't describe the edge.", "The polarisations' onsets lie close together: their spread, from where one reaches 1 per μm to where all do, is 0.03 eV.", "Up to 10 eV, the mean ε₂, smoothed by 0.1 eV, has peaks of 3.2 at 2.8 eV, 0.58 at 4.9 eV, 0.61 at 5.5 eV and 1.2 at 7.6 eV.", "The mean index rises by 0.2930 from 656 to 486 nm, for an Abbe number of 3.0, which doesn't count, since the crystal absorbs at or near those wavelengths.", "Sunlight (AM1.5G) offers 4.5 mA/cm² above the band gap of 2.65 eV, of which a film 500 nm thick on a mirror, with no reflection at its front, absorbs 4.2. With only the radiative loss of a perfect absorber with that gap, a film's efficiency would be 9.0%. That is as uncertain as the absorption near the edge.", "The shift exceeds the gap that it corrects, so the strength of the absorption near the edge is uncertain. Where that absorption is strong, the index is uncertain too, even at long wavelengths. In a magnet one shift for all transitions is crude, and those within an ion's own shell, which colour many such crystals, are missing.", "The remaining notes are on the crystal's structure and ground state.", "Without a U, the gap in r²SCAN of a compound with moments on an open d shell can be several times too narrow.", "The ground state leaves out spin–orbit coupling, which is strong on Ru, and can change or remove the moments, and with them the order and any gap."]}, "run_times": {"this_property": ["HSE06 single point with band energies (20 atoms, 36 k-points, bands at 5 k-points, spin-polarised): 1.7 min on 16 vCPUs (AMD EPYC).", "r²SCAN single point with independent-particle optics (20 atoms, 144 k-points, 175 bands, k·p interpolation between the k-points, spin-polarised): 2.0 min on 16 vCPUs (AMD EPYC).", "r²SCAN single point with independent-particle optics (20 atoms, 144 k-points, 1 k-point for the optics, 46 empty bands, spin-polarised): 2.2 min on 16 vCPUs (AMD EPYC).", "Together these used 95 vCPU-minutes."]}}